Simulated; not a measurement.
{"formula": "Ta2Nb5Pt", "space_group": "I4/mmm", "property": "orbital make-up of the electronic states", "method": {"name": "r²SCAN, with Löwdin's projections of the states", "program": "our DFT code", "known_error": "In our tests on 61 crystals, our DFT code and VASP agreed within 0.05 eV on a centre and 1 point on a share nine times in ten, but another choice of orbitals often changes a share by 10 to 60% of itself, and typically moves a centre by 0.1 eV, or by 0.3 for an early metal's d and 0.7 for a metal's p."}, "notes": ["Our DFT code projects the states on free atoms' orbitals, made orthogonal by Löwdin's method, and our own script averages over energy, so counts and shares are approximate.", "A shell's centre is the mean energy of the middle 80% of its filled states, over all its element's atoms, and its marks are the means around their 10% and 90% points. Its count includes its share of the bonds, so a formally empty shell has one too.", "Energies are from the Fermi level, and states are counted down to −12 eV, or −17 for Ta 5d and Nb 4d. A shell may have gaps between its marks, so its centre is a mean and needn't be a level. Weight in a distant band can pull a mark far out, and the centre too.", "Densities of states are of both spins, and are converged to about 5%, except beside narrow peaks and in dips. Those at the Fermi level are averaged over about 0.1 eV, so beside a steep edge they take in its tail.", "The rest of the states lies in shells that aren't named, such as most elements' outer s, or in no orbital, as between the atoms. Most metals' empty p shells aren't projected on, so their neighbours' counts and shares take in part of that weight.", "These states are calculated without spin–orbit coupling, which would split Pt 5d and Ta 5d."], "values": {"filled_shells": {"Ta 5d": {"electrons_per_atom": 4.0, "centre_eV": -1.89, "lower_mark_eV": -3.8, "upper_mark_eV": -0.5}, "Nb 4d": {"electrons_per_atom": 4.3, "centre_eV": -2.01, "lower_mark_eV": -4.5, "upper_mark_eV": -0.5}, "Pt 5d": {"electrons_per_atom": 8.7, "centre_eV": -4.38, "lower_mark_eV": -5.0, "upper_mark_eV": -2.3}}, "states_at_the_fermi_level_per_eV_per_atom": 0.69, "mean_states_per_eV_per_atom_in_ranges_from_the_fermi_level": {"−1.5 to 0 eV": 1.17, "−0.3 to 0 eV": 0.74, "0 to 0.3 eV": 0.69, "0 to 1.5 eV": 0.75}, "shares_at_the_fermi_level_percent": {"Nb 4d": 60, "Ta 5d": 16, "Pt 5d": 8, "the rest": 16}, "states_at_the_fermi_level_per_eV_per_atom_of_its_element": {"Ta 5d": 0.45, "Nb 4d": 0.66, "Pt 5d": 0.44}}, "structure": {"cell": {"a": 4.612, "c": 13.196}, "sites": [["Ta", "4e", 0, 0, 0.2462], ["Nb", "2a", 0, 0, 0], ["Nb", "8g", 0, 0.5, 0.1248], ["Pt", "2b", 0, 0, 0.5]], "relaxed_in": "r²SCAN", "starting_structure": "a calculated one from the Alexandria database"}, "ground_state": {"method": "r²SCAN", "program": "our DFT code", "energy_above_hull_meV_per_atom": 34, "magnetic_order": "none"}, "notes_on_the_results": {"notes": ["Within 1.5 eV of the Fermi level the density of states, per eV and atom and averaged over about 0.1 eV, is highest (1.58) at −1.05 eV. It stays above half of that from −2.23 to −0.23 eV, which reaches beyond those 1.5 eV. Within 1.5 eV of the Fermi level it is lowest (0.52) at +1.25 eV."]}, "run_times": {"this_property": ["Our DFT code, r²SCAN single point with density of states (8 atoms, 8×8×8 k-mesh, 15×15×15 k-mesh for the density of states): 19 s on 16 vCPUs (AMD EPYC)."]}}